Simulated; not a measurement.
{"formula": "LiCaHg", "space_group": "Cmcm", "property": "orbital make-up of the electronic states", "method": {"name": "r²SCAN, with Löwdin's projections of the states", "program": "our DFT code", "known_error": "In our tests on 61 crystals, our DFT code and VASP agreed within 0.05 eV on a centre and 1 point on a share nine times in ten, but another choice of orbitals often changes a share by 10 to 60% of itself, and typically moves a centre by 0.1 eV, or by 0.3 for an early metal's d and 0.7 for a metal's p."}, "notes": ["Our DFT code projects the states on free atoms' orbitals, made orthogonal by Löwdin's method, and our own script averages over energy, so counts and shares are approximate.", "A shell's centre is the mean energy of the middle 80% of its filled states, over all its element's atoms, and its marks are the means around their 10% and 90% points. Its count includes its share of the bonds, so a formally empty shell has one too.", "Energies are from the Fermi level, and states are counted down to −17 eV. A shell may have gaps between its marks, so its centre is a mean and needn't be a level. Weight in a distant band can pull a mark far out, and the centre too.", "Densities of states are of both spins, and are converged to about 5%, except beside narrow peaks and in dips. Those at the Fermi level are averaged over about 0.1 eV, so beside a steep edge they take in its tail.", "The empty d shell of Ca is projected on for the shares, and not for the counts.", "The d shell of Ca is wide enough to take in part of the neighbours' states, so its weight at the Fermi level can be too high.", "These states are calculated without spin–orbit coupling, which would split Hg 5d."], "caution": "Some of these results are doubtful; see the notes after them.", "values": {"filled_shells": {"Hg 5d": {"electrons_per_atom": 10.0, "centre_eV": -7.56, "lower_mark_eV": -7.7, "upper_mark_eV": -7.4}}, "states_at_the_fermi_level_per_eV_per_atom": 0.56, "mean_states_per_eV_per_atom_in_ranges_from_the_fermi_level": {"−1.5 to 0 eV": 0.48, "−0.3 to 0 eV": 0.62, "0 to 0.3 eV": 0.37, "0 to 1.5 eV": 0.55}, "shares_at_the_fermi_level_percent": {"Ca 3d": 39, "the rest": 60}, "states_at_the_fermi_level_per_eV_per_atom_of_its_element": {"Ca 3d": 0.65, "Hg 5d": 0.007}}, "structure": {"cell": {"a": 4.488, "b": 11.057, "c": 5.965}, "sites": [["Li", "4a", 0, 0, 0], ["Ca", "4c", 0, 0.2991, 0.25], ["Hg", "4c", 0, 0.5913, 0.25]], "relaxed_in": "r²SCAN", "starting_structure": "a calculated one from the Open Quantum Materials Database"}, "ground_state": {"method": "r²SCAN", "program": "our DFT code", "energy_above_hull_meV_per_atom": 0, "magnetic_order": "none"}, "notes_on_the_results": {"notes": ["Within 1.5 eV of the Fermi level the density of states, per eV and atom and averaged over about 0.1 eV, is highest (0.78) at +1.40 eV. Within 1.5 eV of the Fermi level it is lowest (0.30) at +0.35 eV.", "The rest of the states lies in shells that aren't named, such as most elements' outer s, or in no orbital, as between the atoms. At the Fermi level it is so large that the named shells are a poor description. Most metals' empty p shells aren't projected on, so their neighbours' counts and shares take in part of that weight."]}, "run_times": {"this_property": ["Our DFT code, r²SCAN single point with density of states, 2 runs (6 atoms, 486 k-points, 2,816-point k-mesh for the density of states): 10 to 11 s each on 16 vCPUs (AMD EPYC).", "Of these, the runs added for the analysis of the shells (methods run: r²SCAN) used 2.7 vCPU-minutes.", "Of these, the runs added for the analysis of the Fermi level (methods run: r²SCAN) used 2.9 vCPU-minutes.", "A calculation may also rest on runs that weren't added for it."]}}